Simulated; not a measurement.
{"formula": "YCuSnSe3", "space_group": "Cmcm", "property": "elastic stiffness", "method": {"name": "r²SCAN, from the stresses under small strains with the atoms relaxed, at 0 K", "program": "dft", "known_error": "In our tests of r²SCAN on semiconductors and insulators without moments, the bulk modulus was typically 6% from the measured one (167 crystals), and the shear modulus 4%, mostly too high (57)."}, "notes": ["The values leave out spin–orbit coupling.", "The remaining notes are on the crystal's structure and ground state.", "r²SCAN puts Cu's and Ag's filled d levels too high, so such a compound's gap is typically 0.6 to 1.1 eV too narrow, and can close."], "caution": "Some of these results are doubtful; see the notes after them.", "values": {"bulk_modulus_GPa": null, "shear_modulus_GPa": null, "young_modulus_GPa": null, "poisson_ratio": null, "elastically_stable": null, "elastic_constants_GPa": null, "density_g_per_cm3": 5.92}, "structure": {"cell": {"a": 4.017, "b": 13.418, "c": 10.585}, "sites": [["Y", "4a", 0, 0, 0], ["Cu", "4c", 0, 0.4715, 0.25], ["Sn", "4c", 0, 0.7622, 0.25], ["Se", "4c", 0, 0.0823, 0.25], ["Se", "8f", 0, 0.3582, 0.0697]], "relaxed_in": "r²SCAN", "starting_structure": "a calculated one from the Open Quantum Materials Database"}, "ground_state": {"method": "r²SCAN", "program": "dft", "energy_above_hull_meV_per_atom": 47, "magnetic_order": "none"}, "notes_on_the_results": {"notes": ["A strain of about 1% moves atoms by up to 0.54 Å, and that cell ends about 11 meV per atom below the relaxed crystal. So the crystal is unstable, or only a small barrier keeps it from a lower structure, and there are no reliable elastic constants. Atoms of the site Sn move furthest, one of them roughly along a, under the strain ε₃ = +1%, ε₆ = −1.5% (x along a and y in the plane of a and b).", "A linear fit to the stresses all the same gives, in GPa, C₁₁ = 116, C₁₂ = 40.2, C₁₃ = 19.2, C₂₂ = 73.8, C₂₃ = 33.0, C₃₃ = 92.6, C₄₄ = −0.8, C₅₅ = 29.8, C₆₆ = 24.9 (atoms relaxed under strains of about 1%, x along a and y in the plane of a and b). By those the crystal would be mechanically unstable, but such a fit can't show that it is. These numbers may be far off, and don't count as results.", "That fit includes the lower structure's stress, so its numbers aren't this crystal's."]}, "run_times": {"this_property": ["r²SCAN relaxation in a fixed cell for the elastic constants, 6 runs (12 atoms, 80 k-points): from 17 s (4 steps) to 40 s (10 steps) on 16 vCPUs, summing to 2.6 min."]}}